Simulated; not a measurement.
{"formula": "CaLaGa3S7", "space_group": "P2_1", "property": "point defect", "of": {"defect": "Ho on Ca's site"}, "method": {"name": "HSE06 supercell at one k-point, with the atoms held where r²SCAN left them after a search in PBEsol, and corrected for its size, with the 4f electrons of Ho held in the core, as many as Ho³⁺ has", "program": "VASP 6.6.1, with our DFT code for the band gap and the permittivities, and pydefect 0.10.1 for the correction", "known_error": "This sort of defect wasn't checked systematically, but donors' levels deeper than 0.1 eV were 0.3 eV from measured ones on average, and anion vacancies' 0.5 eV; any level at which the 4f shell of Ho gains or loses an electron is missing, and so is any charge that needs one."}, "notes": ["Charges from +1 to −1 were calculated, in a supercell of 48 atoms whose images lie 11.4 Å apart. There, at one mean-value k-point, away from Γ, VASP relaxed eleven defect structures with PBEsol, and then, with r²SCAN, the best at each charge that the defect held. A relaxation stops, often at its first step in the second functional, once it is predicted to gain under 4 meV more in the first or 8 meV in the second, and that gain is counted. One that runs out of steps may have up to 50 meV left. The size correction (after Kumagai and Oba) uses a static permittivity of 10.6 to 15.1 by axis.", "This Ho has its usual valence at a charge of +1, so at −1 the last electrons may be trapped on the host's atoms beside it. Only the nearest neighbours are listed, so longer bonds may be left out.", "The remaining notes are on the crystal's structure and ground state.", "The gap in r²SCAN is typically 20 to 30% too narrow, by our tests."], "caution": "Some of these results are doubtful; see the notes after them.", "structure": {"cell": {"a": 6.238, "b": 9.572, "c": 9.63, "beta": 88.98}, "sites": [["Ca", "2a", 0.0386, 0, 0.4218], ["La", "2a", -0.0022, 0.2984, 0.1021], ["Ga", "2a", 0.4534, 0.4969, 0.8986], ["Ga", "2a", 0.4632, 0.7924, 0.5996], ["Ga", "2a", 0.5077, 0.1473, 0.7578], ["S", "2a", 0.184, 0.292, 0.3908], ["S", "2a", 0.1927, 0.0032, 0.1079], ["S", "2a", 0.276, 0.9823, 0.683], ["S", "2a", 0.2497, 0.5739, 0.0856], ["S", "2a", 0.2729, 0.2959, 0.8565], ["S", "2a", 0.2773, 0.7439, 0.4042], ["S", "2a", 0.2954, 0.623, 0.7284]], "relaxed_in": "r²SCAN", "starting_structure": "a calculated one from the Materials Project"}, "values": {"host_band_gap_eV": 3.33, "stable_charges": [1, -1], "transition_levels": [{"charges": "+1/-1", "above_valence_band_eV": 2.8, "below_conduction_band_eV": 0.53}]}, "ground_state": {"method": "r²SCAN", "program": "our DFT code", "energy_above_hull_meV_per_atom": 13, "magnetic_order": "none"}, "notes_on_the_results": {"notes": ["VASP then ran HSE06 on four of the defect's structures and on the perfect cell, with the atoms held. Those are the states that were stable in r²SCAN or might become so, and the hybrid hasn't tested any other charge. The valence-band top is the perfect cell's highest level, moved by r²SCAN's step from its k-point to the true top, and the gap of 3.3 eV is HSE06's by our DFT code.", "As the Fermi level rises through the gap, the defect's charge goes from +1 to −1. (+1/−1) lies 2.80 eV above the valence-band top and 0.53 eV below the conduction-band bottom. It takes more than one electron at once (negative U), and there the charge 0 lies 0.40 eV higher.", "Counting from the valence-band top, the study from r²SCAN's energies, in the same gap, has (+1/−1) at 2.71 eV.", "At a charge of +1, it has 7 S at 2.76 to 3.36 Å, where Ca had 7 S at 2.82 to 3.47 Å. At a charge of −1, it has 6 S at 2.64 to 2.96 Å, where Ca had 6 S at 2.82 to 3.16 Å, and one Ga atom has moved 0.8 Å off its site.", "The 4f electrons of Ho are held in the core, so any band edge, level or trapping that they would bring is left out. Much of the conduction-band bottom lies on La, whose 4f levels r²SCAN misplaces, so the defect's levels are less sure than usual. At a charge of −1 the extra electrons spread widely from each of the search's usual starting structures that settled in PBEsol, whose conduction band lies too low. So four distorted starting structures were relaxed again at a k-point where that band lies 0.11 eV higher. The lowest structure that kept those electrons localised was relaxed in r²SCAN at the usual k-point, and kept them there too.", "HSE06 often makes so wide a gap too narrow, by a few tenths of an eV or, in the widest, by over 2 eV, so levels may lie further from one edge or both than is given, and one just inside the true gap may be missed."]}, "run_times": {"this_property": ["Our DFT code, r²SCAN single point (24 atoms, 16 k-points): 17 s on 4 vCPUs (AMD EPYC).", "Our DFT code, HSE06 single point (24 atoms, 16 k-points): 99 s on 32 vCPUs (AMD EPYC).", "Our DFT code, r²SCAN single point with band energies (24 atoms, 45 k-points, bands at 4 k-points): 13 s on 16 vCPUs (AMD EPYC).", "Our DFT code, r²SCAN DFPT Γ-point phonons, permittivity and Born charges with their ground state (24 atoms, 24 k-points, further k-points of its own for the field's response): 3.7 min on 16 vCPUs (AMD EPYC).", "pydefect, finite-size charge corrections, 21 runs: 2 to 3 s each on 4 vCPUs, summing to 45 s.", "Its runs, timed or not, include those on the perfect crystal, and the semilocal search for the defect's structures."]}}